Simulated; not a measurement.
{"formula": "Au8SnSb2", "space_group": "P-1", "property": "Mössbauer parameters", "of": {"nucleus": "119Sn"}, "method": {"name": "r²SCAN", "program": "dft", "known_error": "In our tests its isomer shifts missed 27 measured ones by 0.12 mm/s on average, and its splittings were typically a quarter off, and too large for tin(II)."}, "notes": ["The parameters are for atoms at rest. Velocities are for the γ ray of 23.87 keV. The splitting has the sign of eQVzz, for the excited level's tabulated quadrupole moment Q of −132 mb (Stone, IAEA, INDC(NDS)-0833, 2021).", "The isomer shift is against CaSnO₃ or SnO₂, from the density at the nucleus by a straight line that is fitted to the measured shifts of 27 sites. How well it ranks similar crystals hasn't been tested.", "Spin–orbit coupling is left out, which can move the gradients at and beside Au, Sn and Sb. In our tests it moved some heavy elements' by next to nothing, and Bi's in Bi₂Se₃ by over half."], "structure": {"cell": {"a": 3.985, "b": 6.684, "c": 9.178, "alpha": 108.6, "beta": 96.99, "gamma": 88.36}, "sites": [["Au", "2i", 0.1803, 0.076, 0.7336], ["Au", "2i", 0.2794, 0.6398, 0.0839], ["Au", "2i", 0.3648, 0.1792, 0.4461], ["Au", "2i", 0.4522, 0.7212, 0.8166], ["Sn", "1a", 0, 0, 0], ["Sb", "2i", 0.1121, 0.5955, 0.3567]], "relaxed_in": "r²SCAN", "starting_structure": "a calculated one from the Alexandria database"}, "values": {"sites": {"Sn": {"isomer_shift_mm_per_s": 2.38, "quadrupole_splitting_mm_per_s": -0.88, "Vzz_1e21_V_per_m2": 9.93, "asymmetry": 0.64, "Vzz_axis": "at 87° to its shortest bond (to Au)"}}}, "ground_state": {"method": "r²SCAN", "program": "dft", "energy_above_hull_meV_per_atom": 76, "magnetic_order": "none"}, "notes_on_the_results": {"notes": ["By Löwdin's projections, Sn's valence shell holds 1.72 s and 2.69 p electrons, of which the p orbital along the axis of Vzz holds 0.82 electrons, and the two across it 0.94 each on average. These counts move charge from anions to cations, so they compare only between sites with like neighbours, and to about 0.03 electron. In our tests an imbalance of under 0.2 electron followed the gradient poorly. In a few test crystals an s electron was worth about +3.6 mm/s of shift, and a p electron −0.4."]}, "run_times": {"this_property": ["r²SCAN single point with electric field gradients, 2 runs (11 atoms): 31 s (420 k-points) and 60 s (864 k-points) on 16 vCPUs (Intel Xeon).", "r²SCAN single point (11 atoms, 420 k-points): 21 s on 16 vCPUs (AMD EPYC).", "Together these used 30 vCPU-minutes."]}}